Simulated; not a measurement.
{"formula": "Ca2SiO4", "space_group": "I4/mmm", "property": "point defect", "of": {"defect": "P on Si's site"}, "method": {"name": "HSE06 supercell at one k-point, with the atoms held where r²SCAN left them after a search in PBEsol, and corrected for its size", "program": "VASP 6.6.1, with our DFT code for the band gap and the permittivities, and pydefect 0.10.1 for the correction"}, "notes": ["Charges from +1 to −1 were calculated, in a supercell of 63 atoms whose images lie 9.5 Å apart. There, at one mean-value k-point, away from Γ, VASP relaxed eleven defect structures with PBEsol, and then, with r²SCAN, the best at each charge that the defect held. A relaxation stops, often at its first step in the second functional, once it is predicted to gain under 4 meV more in the first or 8 meV in the second, and that gain is counted. One that runs out of steps may have up to 50 meV left. The size correction (after Kumagai and Oba) uses a static permittivity of 11.7 to 16.3 by axis.", "Only the nearest neighbours are listed, so longer bonds may be left out.", "The remaining notes are on the crystal's structure and ground state.", "The gap in r²SCAN is typically 20 to 30% too narrow, by our tests."], "caution": "Some of these results are doubtful; see the notes after them.", "values": {"host_band_gap_eV": 6.13, "stable_charges": [1, -1], "transition_levels": [{"charges": "+1/-1", "above_valence_band_eV": 4.94, "below_conduction_band_eV": 1.19}]}, "structure": {"cell": {"a": 3.567, "c": 11.637}, "sites": [["Ca", "4e", 0, 0, 0.3538], ["Si", "2a", 0, 0, 0], ["O", "4c", 0, 0.5, 0], ["O", "4e", 0, 0, 0.1553]], "relaxed_in": "r²SCAN", "starting_structure": "a calculated one from the Materials Project"}, "ground_state": {"method": "r²SCAN", "program": "our DFT code", "energy_above_hull_meV_per_atom": 153, "magnetic_order": "none"}, "notes_on_the_results": {"notes": ["VASP then ran HSE06 on four of the defect's structures and on the perfect cell, with the atoms held. Those are the states that were stable in r²SCAN or might become so, and the hybrid hasn't tested any other charge. The valence-band top is the perfect cell's highest level, moved by r²SCAN's step from its k-point to the true top, and the gap of 6.1 eV is HSE06's by our DFT code.", "As the Fermi level rises through the gap, the defect's charge goes from +1 to −1. (+1/−1) lies 4.94 eV above the valence-band top and 1.19 eV below the conduction-band bottom. It takes more than one electron at once (negative U), and there the charge 0 lies 0.61 eV higher.", "Counting from the valence-band top, the study from r²SCAN's energies, in the same gap, has (+1/−1) at 4.94 eV.", "At a charge of +1, it has 6 O at 1.72 Å, where Si had 6 O at 1.79 Å. At a charge of −1, it has 3 O at 1.66 to 1.70 Å, where Si had 6 O at 1.79 Å (of which 3 O are now 2.18 to 2.45 Å away), and lies 0.4 Å off the site.", "HSE06 often makes so wide a gap too narrow, by a few tenths of an eV or, in the widest, by over 2 eV, so levels may lie further from one edge or both than is given, and one just inside the true gap may be missed.", "The remaining notes are on the crystal's structure and ground state.", "The crystal lies 153 meV per atom above another structure of this formula, a measured one (COD 9014595) in space group Pnma."], "on_the_method": {"known_error": "Twenty donors' levels were 0.13 eV from measured ones on average, but the eight deeper than 0.1 eV were 0.3 off and the worst 1.2."}}, "run_times": {"this_property": ["Our DFT code, r²SCAN single point (7 atoms, 147 k-points): 5 s on 4 vCPUs (AMD EPYC).", "Our DFT code, HSE06 single point with band energies (7 atoms, 64 k-points, bands at 2 k-points): 86 s on 16 vCPUs (AMD EPYC).", "Our DFT code, r²SCAN single point with band energies (7 atoms, 243 k-points, bands at 4 k-points): 5 s on 4 vCPUs (AMD EPYC).", "Our DFT code, r²SCAN DFPT Γ-point phonons, permittivity and Born charges with their ground state (7 atoms, 147 k-points, further k-points of its own for the field's response): 17 s on 4 vCPUs (AMD EPYC).", "pydefect, finite-size charge corrections, 16 runs: 2 to 4 s each on 4 vCPUs, summing to 38 s.", "Its runs, timed or not, include those on the perfect crystal, and the semilocal search for the defect's structures."]}}